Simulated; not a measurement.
{"formula": "CeCoIn5", "space_group": "P4/mmm", "property": "relaxed structure and ground state", "method": {"name": "AM05", "program": "VASP 6.6.1", "in_general": "The crystal is relaxed with density functional theory in VASP, a plane-wave PAW code, using AM05, a GGA functional, with spin. DFT starts from a learned potential's guess (PET-MAD or PET-OMat) where that lies near the starting structure, and from the starting structure too where the guess goes far. A few collinear magnetic orders are tried wherever a moment survives, and the relaxation keeps the starting symmetry unless such an order lowers it. All this is at 0 K, for perfectly ordered crystals, without zero-point energy, spin–orbit coupling, a Hubbard U or long-range dispersion forces. VASP gives the energies, forces and stresses, and our own optimiser moves the atoms and the cell, with the stress corrected for the finite cutoff."}, "notes": ["Ce's 4f electrons are in the valence. Functionals often place such levels poorly, and we haven't tested AM05 on them."], "values": {"volume_Å3_per_atom": 21.94, "density_g_per_cm3": 8.36, "formation_energy_eV_per_atom": -0.282, "band_gap_eV": 0.0, "magnetic_order": "none"}, "structure": {"cell": {"a": 4.551, "c": 7.414}, "sites": [["Ce", "1a", 0, 0, 0], ["Co", "1b", 0, 0, 0.5], ["In", "1c", 0.5, 0.5, 0], ["In", "4i", 0, 0.5, 0.3076]], "relaxed_in": "AM05", "starting_structure": "a measured one from the Crystallography Open Database", "before_relaxation": {"space_group": "P4/mmm", "cell": {"a": 4.601, "c": 7.54}, "sites": [["Ce", "1a", 0, 0, 0], ["Co", "1b", 0, 0, 0.5], ["In", "1c", 0.5, 0.5, 0], ["In", "4i", 0, 0.5, 0.3103]]}}, "measured": ["Measured at an unlisted temperature: a = 4.601 Å and c = 7.540 Å (Izvestiya Akademii Nauk SSSR, Metally, page 213, 1989; COD 1524640). The relaxed volume is 3.8% smaller. In the measured cell, the relaxed fractional coordinates put every atom within 0.02 Å of its measured place."], "notes_on_the_results": {"notes": ["Relaxed CeCoIn₅: space group P4/mmm, 7 atoms in the primitive cell, 21.94 Å³ per atom, 8.36 g/cm³", "Neighbours: Ce has 12 In at 3.22 Å [cuboctahedron]. Co has 8 In at 2.69 Å [cube]. In1 has 4 Ce at 3.22 Å and 8 In at 3.22 Å [cuboctahedron]. In2 has 2 Co at 2.69 Å, 7 In (1 at 2.85 and 6 at 3.22 Å) and 2 Ce at 3.22 Å. The shortest Ce–Co distance is 3.71 Å.", "Formation energy: −0.282 eV per atom, from fcc Ce (space group Fm-3m), ferromagnetic hcp Co (space group P6_3/mmc) and tetragonal In (space group I4/mmm).", "Magnetism: no moments survive from a start with parallel spins.", "Band gap (AM05): none, so it is a metal. The density of states at the Fermi level, averaged over about 0.1 eV, is 1.18 per eV per atom."]}, "run_times": {"this_calculation": ["VASP, AM05 single point, 2 runs (7 atoms): 3.9 min (294 k-points) and 4.3 min (36 k-points, spin-polarised, light settings) on 16 vCPUs (AMD EPYC).", "The learned potential PET-OMat, finite-difference Hessian to precondition DFT's relaxation (7 atoms): 9 s on 4 vCPUs (AMD EPYC).", "VASP, AM05 relaxation (7 atoms, 128 k-points, 5 steps): 17 min on 16 vCPUs (AMD EPYC).", "VASP, AM05 single point with band energies (7 atoms, 294 k-points, bands at 88 k-points): 5.0 min on 16 vCPUs (AMD EPYC).", "Together these used 8.0 vCPU-hours."]}}